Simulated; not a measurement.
{"formula": "Ta4Mo5", "space_group": "I4/mmm", "property": "electric field gradients and quadrupole couplings", "method": {"name": "r²SCAN", "program": "dft", "known_error": "In our tests on 74 crystals, 83 quadrupole couplings of various elements lay typically 10% from the measured ones, and within 25% four times in five, though small ones can be far off."}, "notes": ["The gradients are for atoms at rest. Vzz is the tensor's principal value of largest size. A coupling is the size of eQVzz/h, for the isotope's tabulated quadrupole moment Q (Stone, IAEA, INDC(NDS)-0833, 2021). A site's number counts its element's sites in the structure's order.", "Spin–orbit coupling is left out, which can move the gradients at and beside Ta. In our tests it moved some heavy elements' by next to nothing, and Bi's in Bi₂Se₃ by over half."], "caution": "Some of these results are doubtful; see the notes after them.", "structure": {"cell": {"a": 9.652, "c": 3.203}, "sites": [["Ta", "8i", 0.326, 0, 0], ["Mo", "2a", 0, 0, 0], ["Mo", "8h", 0.3337, 0.3337, 0]], "relaxed_in": "r²SCAN", "starting_structure": "a calculated one from the Alexandria database"}, "values": {"sites": {"Ta": {"Vzz_1e21_V_per_m2": -3.41, "asymmetry": 0.61, "isotope": "181Ta", "quadrupole_coupling_size_MHz": 262, "highest_NQR_line_MHz": 53.8}, "Mo1": {"Vzz_1e21_V_per_m2": 2.95, "asymmetry": 0.0, "Vzz_axis": "along c", "isotope": "95Mo", "quadrupole_coupling_size_MHz": 1.57, "highest_NQR_line_MHz": 0.471}, "Mo2": {"Vzz_1e21_V_per_m2": -0.96, "asymmetry": 0.36, "Vzz_axis": "at right angles to c", "isotope": "95Mo", "quadrupole_coupling_size_MHz": 0.508, "highest_NQR_line_MHz": 0.149}}}, "ground_state": {"method": "r²SCAN", "program": "dft", "energy_above_hull_meV_per_atom": 79, "magnetic_order": "none"}, "notes_on_the_results": {"notes": ["At Mo2, a coarser mesh of k-points changes the gradient by 9%.", "By Löwdin's projections, Mo1's d orbitals hold 5.20 electrons, and dxy + dx²−y² − (dxz + dyz)/2 − dz² is +0.01, with z along the axis of Vzz; Mo2's d orbitals hold 5.33 electrons, and dxy + dx²−y² − (dxz + dyz)/2 − dz² is +0.13, with z along the axis of Vzz. These counts move charge from anions to cations, so they compare only between sites with like neighbours, and to about 0.03 electron. A positive imbalance makes Vzz more positive, but uneven p orbitals, which aren't counted, often outweigh it.", "At Ta, a coarser mesh of k-points may change the gradient by up to a quarter, or by 0.04 × 10²¹ V/m² where it is small."]}, "run_times": {"this_property": ["r²SCAN single point with electric field gradients (9 atoms, 2,592 k-points): 13 s on 16 vCPUs (AMD EPYC).", "r²SCAN single point with electric field gradients (9 atoms, 1,280 k-points): 28 s on 4 vCPUs (Intel Xeon).", "r²SCAN single point (9 atoms, 648 k-points): 27 s on 4 vCPUs (Intel Xeon).", "Together these used 7.1 vCPU-minutes."]}}